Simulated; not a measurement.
{"formula": "CaRh2GeSi", "space_group": "P4/nmm", "property": "optical response and colour of a metal", "method": {"name": "r²SCAN", "program": "dft", "known_error": "In our tests on 21 metals, its reflectance near 633 nm missed the measured one by 4 percentage points in the median, but by 19 to 28 in copper, TiN and AuAl₂, and in an earlier test by 38 in VN."}, "notes": ["The spectrum is that of independent particles, without local fields or spin–orbit coupling. The free electrons' damping isn't calculated, but taken as 0.1 eV. The transitions between bands are smeared by 0.1 eV, and their lifetimes, which would smooth peaks and dips, are left out.", "A reflectance is a flat surface's at normal incidence, and the colour is that of its mirror reflection in daylight. They and ε are means over polarisations. The film is free-standing and has that mean ε, and the sunlight is AM1.5G. The sphere is far smaller than the wavelength, and a value for a range is a mean over photon energy.", "The lowest plasmon is taken as the first energy at which ε₁ rises through zero with an ε₂ under 2, or under 5 if that zero is sharp. The strongest peak of energy loss can lie far higher. Over 8 eV ε₁ often grazes zero, so the plasmon can be many eV wide, and another zero could have counted. Its energy hasn't been tested against measurement."], "values": {"unscreened_plasma_energy_of_free_electrons_eV": 3.96, "least_unscreened_plasma_energy_over_polarisations_eV": 2.4, "polarisation_of_plasmon_and_onset": "across c", "lowest_plasmon_eV": 17.88, "interband_onset_eV": null, "reflectance_percent": {"450 nm": 46, "550 nm": 56, "633 nm": 62, "650 nm": 63}, "permittivity_at_633_nm": {"ε1": -8.9, "ε2": 12}, "interband_ε2": {"0.5 eV": 76, "0.75 eV": 62, "1 eV": 43, "1.25 eV": 32, "1.5 eV": 28, "2 eV": 12, "3 eV": 8.8, "5 eV": 6.5}, "plasmonic_quality_−ε1/ε2_at_633_nm": 0.73, "colour_CIELAB": {"L*": 80, "a*": 3, "b*": 10, "C*": 11}, "sunlight_absorbed_by_an_opaque_piece_percent": 37, "daylight_through_a_10_nm_film_percent": 38, "width_of_hyperbolic_range_eV": 0.0, "absorption_of_a_small_sphere_in_water_um2_per_um3": {"400 to 700 nm": 24, "700 to 1350 nm": 5.0}, "mean_interband_ε2_from_800_to_2500_nm": 46}, "structure": {"origin_choice": 2, "cell": {"a": 4.183, "c": 9.791}, "sites": [["Ca", "2c", 0.25, 0.25, 0.2499], ["Rh", "2a", 0.75, 0.25, 0], ["Rh", "2c", 0.25, 0.25, 0.6374], ["Ge", "2b", 0.75, 0.25, 0.5], ["Si", "2c", 0.25, 0.25, 0.8786]], "relaxed_in": "r²SCAN", "starting_structure": "a calculated one from the Open Quantum Materials Database"}, "ground_state": {"method": "r²SCAN", "program": "dft", "energy_above_hull_meV_per_atom": 73, "magnetic_order": "none"}, "notes_on_the_results": {"notes": ["The free electrons' plasma energy is 3.96 eV (4.5 across c and 2.4 along c). The plasmon is given for light polarised across c, where the crystal conducts best. That polarisation's ε₁ first rises through zero at 3.45 eV, but with an ε₂ of 7.1 that is too damped to count as a plasmon. The lowest zero that is sharp, or has little loss, is the plasmon at 17.88 eV.", "Up to 8 eV, the mean ε₂ of the transitions between bands has a local peak of 6.9 at 5.9 eV. For light polarised across c, the ε₂ of the transitions between bands is already over 1 at 0.3 eV, the lowest energy that is looked at, so no onset is given. A clear window, in which it stays under 1 just above the plasmon, is looked for only where the plasmon lies under 5 eV.", "At 633 nm, by axis, ε is −4.2 + 12i across c and −18 + 12i along c. Depending on the polarisation, it reflects 54% across c and 79% along c, a contrast of 25 points.", "Between 0.5 and 5 eV, a small sphere of it in water absorbs with its most prominent peak at 4.20 eV, where its cross-section for each volume is 58 μm² per μm³ and ε is 0.16 + 5.1i for the polarisation that absorbs most. The sphere's plasmon needs ε₁ near −3.5 and a small ε₂.", "From 0.3 eV, the lowest energy that is looked at, to 0.91 eV, ε₁ is negative for one polarisation and positive for another, and that is the widest of several such stretches. But to count as hyperbolic it has to be larger in size than ε₂ in both, and no such range is 0.05 eV wide. Within that stretch it comes nearest at 0.31 eV, where ε is −138 + 130i across c and 42 + 115i along c.", "The remaining notes are on the crystal's structure and ground state.", "The crystal lies 73 meV per atom above another structure of this formula, one from OQMD in space group I4mm."]}, "run_times": {"this_property": ["r²SCAN single point with independent-particle optics (10 atoms, 384 k-points, 192-point k-mesh for the optics, 147 bands, k·p interpolation between the k-points): 77 s on 4 vCPUs (Intel Xeon)."]}}